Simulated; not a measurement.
{"formula": "C17H12I2N2O2", "space_group": "C2", "property": "electric field gradients and quadrupole couplings", "method": {"name": "r²SCAN+rVV10", "program": "dft", "known_error": "In our tests on 74 crystals, 83 quadrupole couplings of various elements lay typically 10% from the measured ones, and within 25% four times in five, though small ones can be far off."}, "notes": ["The gradients are for atoms at rest. Vzz is the tensor's principal value of largest size. A coupling is the size of eQVzz/h, for the isotope's tabulated quadrupole moment Q (Stone, IAEA, INDC(NDS)-0833, 2021). A site's number counts its element's sites in the structure's order.", "Spin–orbit coupling is left out, which can move the gradients at and beside I. In our tests it moved some heavy elements' by next to nothing, and Bi's in Bi₂Se₃ by over half.", "Our tests had no ²H, and no ¹⁴N in a molecule. Where water or a CH₃, NH₃ or NH₄ group turns, a measured coupling is an average, and can be far smaller.", "The remaining notes are on the crystal's structure and ground state.", "In a crystal of molecules, the gap in r²SCAN+rVV10 was typically 35 to 45% narrower than by G₀W₀ in our tests."], "caution": "Some of these results are doubtful; see the notes after them.", "structure": {"cell": {"a": 24.839, "b": 4.015, "c": 15.717, "beta": 98.22}, "sites": [["C", "4c", 0.0087, 0, 0.3241], ["C", "4c", 0.0256, 0.1161, 0.2489], ["C", "4c", 0.0418, 0.0528, 0.4019], ["C", "4c", 0.074, 0.2916, 0.2503], ["C", "4c", 0.0908, 0.2212, 0.4037], ["C", "4c", 0.1068, 0.3445, 0.3285], ["C", "4c", 0.1156, 0.3693, 0.5584], ["C", "4c", 0.1205, 0.5141, 0.7422], ["C", "4c", 0.1633, 0.2659, 0.6252], ["C", "4c", 0.1774, 0.0638, 0.4947], ["C", "4c", 0.19, 0.7798, 0.1891], ["C", "4c", 0.1984, 0.0832, 0.5849], ["C", "4c", 0.1969, 0.6179, 0.1131], ["C", "4c", 0.2065, 0.1114, 0.8447], ["C", "4c", 0.2128, 0.271, 0.7681], ["C", "4c", 0.2352, 0.8543, 0.2488], ["C", "4c", 0.2484, 0.5322, 0.0961], ["H", "4c", 0.0281, 0.8564, 0.6765], ["H", "4c", 0.0309, 0.9477, 0.4605], ["H", "4c", 0.0861, 0.3836, 0.1911], ["H", "4c", 0.0825, 0.3802, 0.7236], ["H", "4c", 0.1155, 0.7685, 0.7181], ["H", "4c", 0.1296, 0.5207, 0.8119], ["H", "4c", 0.1447, 0.4809, 0.3318], ["H", "4c", 0.1499, 0.8526, 0.202], ["H", "4c", 0.1663, 0.0463, 0.8588], ["H", "4c", 0.2373, -0.0204, 0.6103], ["H", "4c", 0.2296, 0.9774, 0.3082], ["H", "4c", 0.246, 0.9023, 0.9624], ["O", "4c", 0.076, 0.5328, 0.569], ["O", "4c", 0.1955, 0.9237, 0.4364], ["N", "4c", 0.127, 0.2425, 0.4817], ["N", "4c", 0.166, 0.3524, 0.7087], ["I", "4c", 0.0205, -0.0058, 0.87], ["I", "4c", 0.1289, 0.4888, 0.0235]], "relaxed_in": "r²SCAN+rVV10", "starting_structure": "a measured one from the Crystallography Open Database"}, "values": {"sites": {"C1": {"Vzz_1e21_V_per_m2": 2.63, "asymmetry": 0.22}, "C2": {"Vzz_1e21_V_per_m2": -3.16, "asymmetry": 0.48}, "C3": {"Vzz_1e21_V_per_m2": 3.01, "asymmetry": 0.08}, "C4": {"Vzz_1e21_V_per_m2": 2.52, "asymmetry": 0.2}, "C5": {"Vzz_1e21_V_per_m2": -2.87, "asymmetry": 0.35}, "C6": {"Vzz_1e21_V_per_m2": 2.88, "asymmetry": 0.06}, "C7": {"Vzz_1e21_V_per_m2": 3.21, "asymmetry": 0.48}, "C8": {"Vzz_1e21_V_per_m2": 3.65, "asymmetry": 0.13}, "C9": {"Vzz_1e21_V_per_m2": -2.65, "asymmetry": 0.59}, "C10": {"Vzz_1e21_V_per_m2": -3.31, "asymmetry": 0.94}, "C11": {"Vzz_1e21_V_per_m2": 2.66, "asymmetry": 0.18}, "C12": {"Vzz_1e21_V_per_m2": -0.74, "asymmetry": 0.63}, "C13": {"Vzz_1e21_V_per_m2": -3.05, "asymmetry": 0.42}, "C14": {"Vzz_1e21_V_per_m2": 2.62, "asymmetry": 0.1}, "C15": {"Vzz_1e21_V_per_m2": -2.83, "asymmetry": 0.14}, "C16": {"Vzz_1e21_V_per_m2": 2.9, "asymmetry": 0.18}, "C17": {"Vzz_1e21_V_per_m2": 2.62, "asymmetry": 0.16}, "H1": {"Vzz_1e21_V_per_m2": 2.88, "asymmetry": 0.06, "isotope": "2H", "quadrupole_coupling_size_MHz": 0.199, "highest_NQR_line_MHz": 0.152}, "H2": {"Vzz_1e21_V_per_m2": 2.87, "asymmetry": 0.07, "isotope": "2H", "quadrupole_coupling_size_MHz": 0.199, "highest_NQR_line_MHz": 0.153}, "H3": {"Vzz_1e21_V_per_m2": 2.85, "asymmetry": 0.07, "isotope": "2H", "quadrupole_coupling_size_MHz": 0.197, "highest_NQR_line_MHz": 0.151}, "H4": {"Vzz_1e21_V_per_m2": 2.74, "asymmetry": 0.09, "isotope": "2H", "quadrupole_coupling_size_MHz": 0.189, "highest_NQR_line_MHz": 0.146}, "H5": {"Vzz_1e21_V_per_m2": 2.77, "asymmetry": 0.08, "isotope": "2H", "quadrupole_coupling_size_MHz": 0.191, "highest_NQR_line_MHz": 0.147}, "H6": {"Vzz_1e21_V_per_m2": 2.78, "asymmetry": 0.08, "isotope": "2H", "quadrupole_coupling_size_MHz": 0.192, "highest_NQR_line_MHz": 0.148}, "H7": {"Vzz_1e21_V_per_m2": 2.84, "asymmetry": 0.07, "isotope": "2H", "quadrupole_coupling_size_MHz": 0.196, "highest_NQR_line_MHz": 0.151}, "H8": {"Vzz_1e21_V_per_m2": 2.84, "asymmetry": 0.06, "isotope": "2H", "quadrupole_coupling_size_MHz": 0.196, "highest_NQR_line_MHz": 0.15}, "H9": {"Vzz_1e21_V_per_m2": 2.85, "asymmetry": 0.07, "isotope": "2H", "quadrupole_coupling_size_MHz": 0.197, "highest_NQR_line_MHz": 0.151}, "H10": {"Vzz_1e21_V_per_m2": 3.02, "asymmetry": 0.08, "isotope": "2H", "quadrupole_coupling_size_MHz": 0.209, "highest_NQR_line_MHz": 0.161}, "H11": {"Vzz_1e21_V_per_m2": 2.78, "asymmetry": 0.06, "isotope": "2H", "quadrupole_coupling_size_MHz": 0.192, "highest_NQR_line_MHz": 0.147}, "H12": {"Vzz_1e21_V_per_m2": 2.86, "asymmetry": 0.06, "isotope": "2H", "quadrupole_coupling_size_MHz": 0.198, "highest_NQR_line_MHz": 0.151}, "O1": {"Vzz_1e21_V_per_m2": -16.1, "asymmetry": 0.06, "isotope": "17O", "quadrupole_coupling_size_MHz": 9.98, "highest_NQR_line_MHz": 2.99}, "O2": {"Vzz_1e21_V_per_m2": -15.6, "asymmetry": 0.0, "isotope": "17O", "quadrupole_coupling_size_MHz": 9.63, "highest_NQR_line_MHz": 2.89}, "N1": {"Vzz_1e21_V_per_m2": -8.0, "asymmetry": 0.2, "isotope": "14N", "quadrupole_coupling_size_MHz": 3.95, "highest_NQR_line_MHz": 3.17}, "N2": {"Vzz_1e21_V_per_m2": -9.17, "asymmetry": 0.02, "isotope": "14N", "quadrupole_coupling_size_MHz": 4.53, "highest_NQR_line_MHz": 3.43}, "I1": {"Vzz_1e21_V_per_m2": 107, "asymmetry": 0.08, "Vzz_axis": "towards a neighbouring C", "isotope": "127I", "quadrupole_coupling_size_MHz": 1775, "highest_NQR_line_MHz": 532}, "I2": {"Vzz_1e21_V_per_m2": 108, "asymmetry": 0.07, "Vzz_axis": "towards a neighbouring C", "isotope": "127I", "quadrupole_coupling_size_MHz": 1801, "highest_NQR_line_MHz": 540}}}, "ground_state": {"method": "r²SCAN+rVV10", "program": "dft", "energy_above_hull_meV_per_atom": 302, "magnetic_order": "none"}, "notes_on_the_results": {"notes": ["By Löwdin's projections, I1's p orbital along the axis of Vzz holds 1.12 electrons, and the two across it 1.94 each on average; I2's p orbital along the axis of Vzz holds 1.11 electrons, and the two across it 1.94 each on average. These counts move charge from anions to cations, so they compare only between sites with like neighbours, and to about 0.03 electron. In our tests such counts followed large changes of a gradient, but not always those of about 10%.", "Where the asymmetry is near 1, Vzz's sign and axis say little."]}, "run_times": {"this_property": ["r²SCAN+rVV10 single point with electric field gradients (70 atoms, 60 k-points): 84 s on 16 vCPUs (Intel Xeon).", "r²SCAN+rVV10 single point (70 atoms, 60 k-points): 39 s on 16 vCPUs (AMD EPYC).", "Together these used 33 vCPU-minutes."]}}